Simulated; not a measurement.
{"fragment": "H2", "formula": "H2", "covered_by": "(Cp)*, 4 in the cell, or 2.5 a nm²", "abbreviations": {"Cp": "cyclopentadienyl, C5H5"}, "face": "Ru(0001)", "about": "Part of a network of reactions for the thermal atomic layer deposition of Ru on itself. The slab was cut from the crystal at rev-vdW-DF2's lattice (a = 2.711, c = 4.276 Å), and is 6.4 Å thick, with its lowest 50% of atoms held. In rev-vdW-DF2's tests of this slab with Cl, CO and an adatom, a finer k-mesh than the energies' moved an energy of adsorption by up to 0.01 eV (0.5%), a wider cell (where the site was the same) by 0.01 eV (0.6%), and more held layers by 0.07 eV (3.3%), where the percentages are of those energies' mean size.", "method": "Plane-wave PAW DFT in our DFT code. rev-vdW-DF2 made the structures and vibrations, from starts that learned potentials proposed, and r²SCAN+rVV10, optB88-vdW and RPBE are single points on those structures. optB88-vdW is close kin to rev-vdW-DF2, so their agreement shows little. RPBE has no dispersion, so it binds large fragments too weakly, to the slab and to each other. A star marks what is adsorbed. Energies are electronic, with no zero-point energy unless they say so. PET-MAD ran with D3 dispersion. The slab is Ru100, with its lowest 50 atoms held, in a cell of 1.59 nm² by 22.5 Å, with a dipole correction. Its k-mesh is 2×2 shifted for structures and 3×3 shifted for energies, which are extrapolated from a Gaussian smearing of 0.2 eV. Each energy had a search for lower electronic states. rev-vdW-DF2's also tested for a magnet, and the other methods have spin only where it found one. In a bond or a structure the slab's atoms are marked (s) and the layer's (l), and z is from the slab's highest atom under the layer alone. Atoms count as bonded within 1.22 times the sum of their covalent radii plus 0.1 Å, and hollows of different stacking aren't told apart. Wavenumbers are with the slab held still, so by the reduced mass the stretch of a bond to one of its atoms is too low, by up to about half where that atom is much the lighter. The layer is held still too, so the stretch of a heavy atom's bond to one of its light atoms can be several times too low. The layer's copies are spectators, and whatever the equation names is added to them. Every structure has that same count, which stay whole on the slab but are arranged anew, and its energy is taken against the layer alone, as its own search arranged it, which needn't be the lowest way. What is added can squeeze the spectators into the rest of a small cell, which can cost more than on a wide face at this coverage. Only a metal atom that is added, bare or in a complex, may bond to spectators, and not if one of its ligands is their like. Any other bond to one counts as another species, and so as another step. Whether such a layer would form, or last at a process's temperature, isn't tested here.", "the_layer_alone_in_rev-vdW-DF2": {"copies_by_their_bonds": {"C to 1 Ru (×5)": 4}}, "known_errors": ["Against 9 binding energies of H, O and small molecules on Ru, Rh and Ir, derived from measurements, the mean absolute error was 0.33 eV (29% of the mean size) in rev-vdW-DF2, 0.49 (43%) in r²SCAN+rVV10, 0.33 (29%) in optB88-vdW and 0.29 (25%) in RPBE. In rev-vdW-DF2, all of them were too strong. RPBE's error is mostly that of NH₃ and two alkanes, which it binds too weakly or not at all. In rev-vdW-DF2, 7 differences between them of over 0.2 eV (0.61 on average) were 25% off, and 100% had the right sign. So rev-vdW-DF2 missed our pass mark (0.2 eV and 25%, with differences under 50% off and 85% right in sign). Trends between faces are barely tested. No measured case had a halogen, a precursor or a large ligand, or was on Mo or a compound.", "That check is of clean faces. Among spectators only two values were checked, water's binding among O on Ru and CO's barrier to burning among O on Rh (with 0.44 of a layer, against the measured 0.5), and the mean absolute error was 0.18 eV (20% of the mean size) in rev-vdW-DF2, 0.33 (37%) in r²SCAN+rVV10, 0.18 (21%) in optB88-vdW and 0.27 (30%) in RPBE. These are too few for a pass.", "A lower arrangement may exist. A fragment that is no step's reactant has seldom had such a start.", "Of 161 random states and tops on covered faces, a search twice as long from another seed found one lower by over 0.1 eV for 29 (18%), by 1.12 eV at most, and only a higher one for 25. It found one for 1 of the 2 that had none.", "In 14 random cases with no spin in the narrower cells, VASP's r²SCAN+rVV10 gave the saddles' heights over their two ends within 0.008 eV of this program's on average (1.0% of their mean size), and 0.04 eV at worst."], "search": "The learned potential PET-MAD relaxed 56 starts, and then 32 changes to the lowest. The starts brought the free molecule down onto the layer or into a hole in it, or took its poses from the clean face, so a lower form may lie behind a barrier. Another learned potential relaxed the lowest again. DFT relaxed 4 of the proposed structures.", "reaction": "H2(g) → H2*", "its_energy_eV": {"covered": {"rev-vdW-DF2": -0.43, "r²SCAN+rVV10": -0.59, "optB88-vdW": -0.35, "RPBE": -0.19, "range": "0.40 eV, 103% of their mean size (0.24 eV without RPBE)", "signs": "agree"}, "clean": {"rev-vdW-DF2": -0.52, "r²SCAN+rVV10": -0.69, "optB88-vdW": -0.44, "RPBE": -0.28}}, "rise_from_the_clean_face_eV": {"rev-vdW-DF2": 0.1, "r²SCAN+rVV10": 0.1, "optB88-vdW": 0.09, "RPBE": 0.09, "range": "0.01 eV, of values near zero (0.01 eV without RPBE)", "signs": "agree"}, "entrance": "PET-MAD pressed the molecule through the layer onto the slab and lifted it off in several ways, and DFT relaxed only the highest point of the lowest one or two, with the height of its centre held and springs that keep its bonds from stretching far, which can raise it. A point whose layer then moved by over 0.8 Å is passed over, so the easiest way in may be lower. It lay 4.3 Å from the slab, and at -0.04 eV against the free molecule in rev-vdW-DF2. So no clear barrier over the gas was seen, but the potential may hide one further in.", "in_rev-vdW-DF2": {"bonded": "H to 1 Ru (×2)", "bonded_on_the_clean_face": "H to 1 Ru (×2)", "bonds_to_the_slab_Å": {"H1–Ru(s)": [1.72], "H2–Ru(s)": [1.72]}, "own_bonds_Å": {"H1–H2": 0.97}, "bader_charge_e": -0.11, "bader_charges_e": {"H1": -0.06, "H2": -0.05}, "work_function_eV": {"the_layer_alone": 3.75, "with_it": 3.66}, "wavenumbers_cm-1": "221 412 439 653 1773 2016", "to_the_nearest_spectators_Å": ["H2–H(l) 2.45", "H1–H(l) 2.49", "H1–H(l) 4.13"], "structure_Å": "H1 0.00 0.00 1.60; H2 0.75 0.62 1.58; Ru(s) 0.34 0.30 -0.05; H(l) 2.71 -0.64 2.33; H(l) -2.10 1.15 2.31; H(l) -3.96 -0.71 2.52"}, "notes": ["Some of the clean face's values are from a cell of another width."], "doubts": ["Some of these results are doubtful; see the notes after them."], "notes_on_the_results": {"doubts": ["In rev-vdW-DF2 2 of 4 starts of H2* didn't stay as they were. The lowest of those became 2 H*, 0.63 eV below the given state, which may be short-lived.", "On PET-MAD 9 of 40 starts of H2* on the clean face broke up, so it may split as it lands. Its state is only the lowest that stayed whole."]}, "run_times": ["a search for a fragment's layers with the learned potential PET-MAD (180 atoms): 3,117 s on 16 vCPUs (AMD EPYC).", "anneals by molecular dynamics, and relaxations with a learned potential, and not DFT (140 atoms): 104 s on one shared H100.", "relaxations with a learned potential, and not DFT, 2 runs (140 to 142 atoms): 2 to 3 s each on one shared H100.", "rev-vdW-DF2 relaxation of a slab in our DFT code, 8 runs (140 to 142 atoms): 215 to 2,288 s each on 16 vCPUs (AMD EPYC, Intel Xeon).", "rev-vdW-DF2 single point on a slab in our DFT code, with a search for lower electronic states, 6 runs (140 to 142 atoms): 69 to 3,501 s each on 16 vCPUs (AMD EPYC, Intel Xeon).", "a search for a fragment's poses with the learned potential PET-MAD (102 atoms): 235 s on 16 vCPUs (AMD EPYC).", "a search for a fragment's poses among spectators with the learned potential PET-MAD (142 atoms): 737 s on 16 vCPUs (Intel Xeon).", "r²SCAN+rVV10 single point on a slab in our DFT code, with a search for lower electronic states, 4 runs (140 to 142 atoms): 281 to 522 s each on 16 vCPUs (AMD EPYC).", "optB88-vdW single point on a slab in our DFT code, with a search for lower electronic states, 4 runs (140 to 142 atoms): 109 to 163 s each on 16 vCPUs (AMD EPYC, Intel Xeon).", "RPBE single point on a slab in our DFT code, with a search for lower electronic states, 4 runs (140 to 142 atoms): 75 to 176 s each on 16 vCPUs (AMD EPYC, Intel Xeon).", "rev-vdW-DF2 force constants of an adsorbate by finite differences in our DFT code (142 atoms): 303 s on 16 vCPUs (AMD EPYC).", "rev-vdW-DF2 relaxation with a molecule's height held in our DFT code, with the learned potential PET-MAD choosing the steps, 2 runs (142 atoms): 175 to 510 s each on 16 vCPUs (AMD EPYC, Intel Xeon)."]}